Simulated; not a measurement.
{"formula": "In2Sn2S3", "space_group": "C2/c", "property": "surface energy and work function", "of": {"face": "(1 1 0)", "termination": "In, with S at 1.21 Å beneath it as cut"}, "method": {"name": "r²SCAN+rVV10 on a slab", "program": "dft", "known_error": "In our r²SCAN tests, work functions were 0.2 eV too low on average and up to 0.7 (37 faces of 16 crystals), and five elements' mean surface energies within 21% of measurement; compounds' are untested."}, "notes": ["The surface stress is rough: in our test on one face of a metal, it went from 0.8 to 1.9 N/m with the mesh and the thickness.", "The cut isn't flat, but goes round some atoms.", "The slab is bare and stoichiometric. A learned potential (PET-OMat) chose its cut and starting positions, from which r²SCAN+rVV10 relaxed it. A reconstruction may have been missed, and no other thickness was tried.", "The values leave out spin–orbit coupling."], "caution": "Some of these results are doubtful; see the notes after them.", "values": {"surface_energy_J_per_m2": 0.32, "work_function_eV": null, "tensile_surface_stress_averaged_over_directions_N_per_m": -0.1, "outer_atoms_move_out_from_slab_middle_A": {"In": -0.58}}, "structure": {"cell": {"a": 12.351, "b": 8.176, "c": 7.119, "beta": 103.54}, "sites": [["In", "8f", 0.1056, 0.1302, 0.0661], ["Sn", "8f", 0.1298, 0.3629, 0.4774], ["S", "4e", 0, 0.5757, 0.25], ["S", "8f", 0.2611, 0.4162, 0.1793]], "relaxed_in": "r²SCAN+rVV10", "starting_structure": "a calculated one from the Open Quantum Materials Database", "slab": {"atoms": 28, "thickness_A": 13.5, "surface_cell": {"a": 7.12, "b": 7.41, "gamma": 101.3}}}, "ground_state": {"method": "r²SCAN+rVV10", "program": "dft", "energy_above_hull_meV_per_atom": 131, "magnetic_order": "none"}, "notes_on_the_results": {"notes": ["The crystal has next to no gap, but the slab has one of 0.76 eV, and its Fermi level is taken at the middle of that. So its levels are unreliable, and aren't given as values.", "Relaxing moves In atoms by up to 1.1 Å, so the values are of a face that has rearranged, and may no longer end as it was cut.", "The atoms of so soft a crystal can stay where the learned potential left them, with forces under the limit, so the outer atoms' moves are unsure.", "The cut breaks 3.9 In–In (3.33 Å) and 3.9 In–S (3.01 Å) bonds per nm², besides 7.7 In–Sn (3.43 to 3.45 Å) and 3.9 In–S (3.34 Å) contacts, for the two new faces together.", "The remaining notes are on the crystal's structure and ground state.", "The crystal's relaxation moved far from the starting structure.", "The ground state's bands, in r²SCAN+rVV10, touch or overlap only slightly, and that functional can close a real gap."]}, "run_times": {"this_property": ["The learned potential PET-OMat, first guess at the structure, which DFT may not use (14 atoms): 8 s on 4 vCPUs (AMD EPYC).", "The learned potential PET-OMat, screening and relaxations of candidate slabs, 4 runs (at most 112 atoms): from 60 s (1 face) to 6.2 min (15 faces) on 16 vCPUs, summing to 10 min.", "r²SCAN+rVV10 relaxation in a fixed cell, 5 runs (cell with vacuum): from 77 s (56 atoms, 15 k-points, 6 steps) to 3.4 min (42 atoms, 20 k-points, 14 steps) on 16 vCPUs, summing to 12 min.", "r²SCAN+rVV10 single point, 8 runs: from 54 s (14 atoms, 736 k-points) to 3.2 min (56 atoms, 32 k-points, cell with vacuum) on 16 vCPUs (Intel Xeon), summing to 15 min.", "r²SCAN+rVV10 single point with band energies, 3 runs (cell with vacuum): from 80 s to 3.0 min (both of those: 56 atoms, 32 k-points, bands at 17 k-points) on 16 vCPUs, summing to 6.0 min.", "Together these used 12 vCPU-hours.", "These runs were for 5 cuts of its faces together."]}}